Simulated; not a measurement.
{"formula": "Rb3Sr2RhO6", "space_group": "C2/m", "property": "effective masses", "method": {"name": "r²SCAN without spin–orbit coupling or phonons, as the bare bands' conductivity masses, averaged over each edge's carriers at 300 K", "program": "The DFT code and BoltzTraP2 26.3.1"}, "notes": ["A carrier's mass is the harmonic mean over directions.", "The distance to the next band is the least at one k-point, among the states within 0.1 eV of the edge.", "The masses are averaged over magnetic domains.", "A density-of-states mass is that of one band with both spins which would hold as many carriers.", "The moments are held in their order, which a real crystal may have lost at 300 K. Another order, even of nearly the same energy, can halve or double a heavy mass.", "Coordinates of k are in the reciprocal axes of the conventional cell.", "The remaining notes are on the crystal's structure and ground state.", "r²SCAN can choose the wrong magnetic order, or give one to a crystal that really has none."], "caution": "Some of these results are doubtful; see the notes after them.", "values": {"electron_mass_mₑ": 4.7, "electron_masses_by_direction_mₑ": {"at 5° from [101]": 3.1, "along b": 5.5, "along [10−1]": 7.6}, "electron_density_of_states_mass_mₑ": 4.4, "effective_density_of_conduction_states_at_300_K_per_cm3": 2.3e+20, "conduction_bottom_at": "near k = (0.25, 0.77, −0.24)", "distance_to_the_next_conduction_band_of_its_spin_eV": 0.04, "distance_to_the_conduction_bottom_of_the_other_spin_eV": 1.72, "hole_mass_mₑ": 9.7, "hole_masses_by_direction_mₑ": {"at 4° from the normal to the bc plane": 6.5, "at 4° from c": 13, "along b": 13}, "hole_density_of_states_mass_mₑ": 10, "effective_density_of_valence_states_at_300_K_per_cm3": 7.9e+20, "valence_top_at": "near k = (0.27, 0.67, 0.16)", "distance_to_the_next_valence_band_of_its_spin_eV": 0.82, "distance_to_the_valence_top_of_the_other_spin_eV": 0.36}, "structure": {"cell": {"a": 6.105, "b": 10.538, "c": 6.687, "beta": 107.71}, "sites": [["Rb", "2a", 0, 0, 0], ["Rb", "4g", 0, 0.3343, 0], ["Sr", "4h", 0, 0.1659, 0.5], ["Rh", "2d", 0, 0.5, 0.5], ["O", "4i", 0.2808, 0, 0.6832], ["O", "8j", 0.1957, 0.3636, 0.6778]], "relaxed_in": "r²SCAN", "starting_structure": "a calculated one from the Alexandria database"}, "ground_state": {"method": "r²SCAN", "program": "dft", "energy_above_hull_meV_per_atom": 31, "magnetic_order": "ferromagnetic", "kind_of_order_is_decided_in_this_method": false}, "notes_on_the_results": {"notes": ["HSE06 puts the conduction bottom at zone-boundary point k = (0, 1, 0), so the electrons' masses may differ from these.", "The gap of these bands, 0.28 eV, is well under HSE06's, 1.62, but HSE06 can overstate the gaps of such compounds, so either may be the nearer.", "The real crystal may be a metal, without these band edges.", "The remaining notes are on the crystal's structure and ground state.", "The magnetic order is undecided, since the lowest states are too close to rank with confidence.", "The gap depends on the order: in r²SCAN and on the same k-points, another state, with opposed spins and no net moment, has a gap that is 0.15 eV wider.", "A distortion to a lower symmetry strains the crystal by up to 0.3% and shifts atoms by up to 0.05 Å, which is averaged out in the structure that is given.", "Without a U, the gap in r²SCAN of a compound with moments on an open d shell can be several times too narrow.", "The ground state leaves out spin–orbit coupling, which is strong on Rh, and can change or remove the moments, and with them the order and any gap."], "on_the_method": {"known_error": "We have no test on magnets or on bands as narrow as its electrons' and holes', whose masses depend strongly on the functional, and whose real carriers often hop as small polarons."}}, "run_times": {"this_property": ["r²SCAN single point with band energies, 5 runs (12 atoms, 180 k-points, spin-polarised): from 17 s (bands at 290 k-points) to 61 s (bands at 320 k-points) on 16 vCPUs, summing to 2.7 min.", "BoltzTraP2, band interpolation and Boltzmann transport (12 atoms, 4 bands, 398 irreducible k-points): 4 s on 4 vCPUs (Intel Xeon).", "Together these used 44 vCPU-minutes."]}}